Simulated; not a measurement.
{"formula": "AgCuSnF6", "space_group": "P-31c", "property": "Mössbauer parameters", "of": {"nucleus": "119Sn"}, "method": {"name": "r²SCAN", "program": "dft", "known_error": "In our tests its isomer shifts missed 27 measured ones by 0.12 mm/s on average, and its splittings were typically a quarter off, and too large for tin(II)."}, "notes": ["The parameters are for atoms at rest. Velocities are for the γ ray of 23.87 keV. The splitting has the sign of eQVzz, for the excited level's tabulated quadrupole moment Q of −132 mb (Stone, IAEA, INDC(NDS)-0833, 2021).", "The hyperfine field rests on the calculated magnetic order, leaves out its orbital and dipolar parts, and isn't given as a value. At Sb in Pd₂MnSb it was 15% too large (Phys. Rev. C 13, OSTI 7362589).", "The isomer shift is against CaSnO₃ or SnO₂, from the density at the nucleus by a straight line that is fitted to the measured shifts of 27 sites. How well it ranks similar crystals hasn't been tested.", "Spin–orbit coupling is left out, which can move the gradients at and beside Sn. In our tests it moved some heavy elements' by next to nothing, and Bi's in Bi₂Se₃ by over half.", "The gradients are those of the magnetic state, whose order, uneven filling of the orbitals or slight distortion can give a site a gradient or an asymmetry that the structure's symmetry forbids.", "The remaining notes are on the crystal's structure and ground state.", "Without a U, r²SCAN can turn an insulating oxide or halide with moments into a metal.", "r²SCAN can give a metal moments that are too large, or that the real one lacks, and can choose the wrong order."], "caution": "The crystal's structure or ground state is in some doubt; see the notes after the results.", "values": {"sites": {"Sn": {"isomer_shift_mm_per_s": -0.08, "quadrupole_splitting_mm_per_s": -0.25, "Vzz_1e21_V_per_m2": 2.96, "asymmetry": 0, "Vzz_axis": "along c", "contact_hyperfine_field_T": null}}}, "structure": {"cell": {"a": 5.628, "c": 9.811}, "sites": [["Ag", "2b", 0, 0, 0], ["Cu", "2c", "1/3", "2/3", 0.25], ["Sn", "2d", "2/3", "1/3", 0.25], ["F", "12i", 0.0307, 0.3803, 0.6384]], "relaxed_in": "r²SCAN", "starting_structure": "a calculated one from the Alexandria database"}, "ground_state": {"method": "r²SCAN", "program": "dft", "energy_above_hull_meV_per_atom": 120, "magnetic_order": "ferromagnetic", "kind_of_order_is_decided_in_this_method": false}, "notes_on_the_results": {"notes": ["At Sn the calculation gives a contact hyperfine field of −1.9 T, counted as positive along the crystal's net spin moment.", "By Löwdin's projections, Sn's valence shell holds 0.76 s and 1.22 p electrons, of which the p orbital along the axis of Vzz holds 0.39 electrons, and the two across it 0.41 each on average. These counts move charge from anions to cations, so they compare only between sites with like neighbours, and to about 0.03 electron. In our tests an imbalance of under 0.2 electron followed the gradient poorly. In a few test crystals an s electron was worth about +3.6 mm/s of shift, and a p electron −0.4.", "The remaining notes are on the crystal's structure and ground state.", "The magnetic order is undecided, since the lowest states are too close to rank with confidence."]}, "run_times": {"this_property": ["r²SCAN single point with electric field gradients, 2 runs (18 atoms, spin-polarised): 41 s (405 k-points) and 78 s (1,008 k-points) on 16 vCPUs (AMD EPYC).", "r²SCAN single point (18 atoms, 405 k-points, spin-polarised): 48 s on 16 vCPUs (AMD EPYC).", "Together these used 45 vCPU-minutes."]}}